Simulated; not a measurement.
{"formula": "CeRhAsN", "space_group": "P4/nmm", "property": "relaxed structure and formation energy", "method": {"name": "r²SCAN", "program": "our DFT code", "known_error": "On compounds other than oxides and halides in our tests, it missed measured formation enthalpies by 0.06 eV per atom and volumes by 1.6% on average. Its competing phases and elements may have used any of our builds. Put on one zero, their energies agreed within 0.13 meV per atom in nine of ten, but about one magnetic run in fifty ended in another state."}, "notes": ["A learned potential took the relaxation's first steps, and DFT finished it. No distortion of lower symmetry was looked for, except any that an order of spins or orbitals brings, so the crystal may be unstable against one.", "The hull is built from a list of measured and predicted phases of these elements, in the same method. Most of those were relaxed by a learned potential and then loosely by DFT, which in a few left the potential's cell as it was.", "In our tests the cohesive energies of 22 transition metals missed by 0.4 eV per atom on average, and a compound carries its elements' errors in proportion.", "The states at the Fermi level are averaged over about 0.1 eV.", "The formation energy is relative to fcc Ce, fcc Rh, black As (not its usual form) and N₂ molecules.", "Our list of phases has no other structure of this formula, so none was compared.", "r²SCAN leaves the 4f electron of trivalent Ce at the Fermi level, which can make an insulator a metal. A partly filled 4f shell has several states in r²SCAN, and a calculation can end in one that is up to 0.1 eV per atom above the lowest."], "structure": {"origin_choice": 2, "cell": {"a": 4.024, "c": 8.484}, "sites": [["Ce", "2c", 0.25, 0.25, 0.372], ["Rh", "2a", 0.75, 0.25, 0], ["As", "2c", 0.25, 0.25, 0.8379], ["N", "2b", 0.75, 0.25, 0.5]], "relaxed_in": "r²SCAN", "before_relaxation": {"source": "a calculated one from the Alexandria database", "space_group": "P4/nmm", "origin_choice": 2, "cell": {"a": 4.055, "c": 8.44}, "sites": [["Ce", "2c", 0.25, 0.25, 0.3718], ["Rh", "2a", 0.75, 0.25, 0], ["As", "2c", 0.25, 0.25, 0.8341], ["N", "2b", 0.75, 0.25, 0.5]]}}, "values": {"formation_energy_eV_per_atom": -1.272, "energy_above_hull_meV_per_atom": 0, "cohesive_energy_eV_per_atom": 5.54, "band_gap_eV": 0.0, "states_at_fermi_level_per_eV_per_atom": 0.62, "unenhanced_sommerfeld_coefficient_mJ_per_K2_per_mol_of_atoms": 1.47, "density_g_per_cm3": 8.02, "volume_Å3_per_atom": 17.17, "magnetic_order": "none", "dimensions_of_bonding": 3, "is_polar": false, "nearest_neighbours_Å": {"Ce–N": 2.29, "Rh–As": 2.44}, "neighbours": {"Ce": "4 N at 2.29 Å, 4 As at 3.36 Å and 4 Ce at 3.58 Å [1 more As at 3.95 Å]", "Rh": "4 As at 2.44 Å and 4 Rh at 2.85 Å [RhAs₄ tetrahedron]", "As": "4 Rh at 2.44 Å and 4 Ce at 3.36 Å", "N": "4 Ce at 2.29 Å"}, "shortest_distances_of_other_pairs_Å": {"Ce–Rh": 3.74}, "lowest_mixture_of_other_formulas": [{"formula": "Ce3AsN3", "space_group": "C2/m", "share_of_atoms": 0.583, "formation_energy_eV_per_atom": -1.615, "structure_is_from": "Alexandria"}, {"formula": "Rh2As", "space_group": "Fm-3m", "share_of_atoms": 0.333, "formation_energy_eV_per_atom": -0.525, "structure_is_from": "the Materials Project"}, {"formula": "RhAs2", "space_group": "P2_1/c", "share_of_atoms": 0.083, "formation_energy_eV_per_atom": -0.568, "structure_is_from": "the Materials Project"}], "energy_above_that_mixture_meV_per_atom": -107}, "repeats": [{"of": "relaxation and ground state", "report": ["VASP relaxed CeRhAsN again in r²SCAN, from our DFT code's structure but with its own starting spins, with VASP's own PAW files and energies of the elements. Our DFT code's values are in brackets.", "It has space group P4/nmm, with a = 4.024 Å (4.024 Å), c = 8.493 Å (8.484 Å), and no atom shifted by more than 0.001 Å within the cell.", "Formation energy: −1.274 eV per atom (−1.272).", "Volume: 17.19 Å³ per atom (17.17).", "Gap: 0.00 eV (0.00)."], "run_times": {"this_calculation": ["The learned potential PET-OMat, finite-difference Hessian to precondition DFT's relaxation, 2 runs (8 atoms): 6 s each on 4 vCPUs (AMD EPYC)."]}}], "notes_on_the_results": {"notes": ["Through its 4 As and 4 N, Ce shares faces with 4 Ce, edges with 4 Ce and 4 Rh, and corners with 4 Ce and 8 Rh. Through its 4 As, Rh shares edges with 4 Ce and 4 Rh, and corners with 8 Ce and 4 Rh (Rh–As–Rh 111°).", "The relaxed crystal is itself among the listed phases, one from Alexandria.", "No lower state came from starting with parallel or opposed spins."]}, "run_times": {"relaxation_and_ground_state": ["The learned potential PET-MAD, first guess at the structure, which DFT may not use (8 atoms): 19 s on 4 vCPUs (AMD EPYC).", "Our DFT code, r²SCAN single point, 10 runs: from 11 s (8 atoms, 216 k-points, light settings) to 48 s (16 atoms, 144 k-points, spin-polarised, light settings) on 4 vCPUs (Intel Xeon), summing to 4.1 min.", "Our DFT code, r²SCAN single point, 2 runs (16 atoms, 108 k-points, spin-polarised, light settings): 18 to 19 s each on 16 vCPUs (Intel Xeon).", "Our DFT code, r²SCAN relaxation (8 atoms, 294 k-points, 6 steps): 45 s on 4 vCPUs (Intel Xeon).", "Our DFT code, r²SCAN single point with band energies (8 atoms, 300 k-points, bands at 160 k-points): 28 s on 4 vCPUs (Intel Xeon).", "Together these used 32 vCPU-minutes."]}}